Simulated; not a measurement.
{"material": "amorphous Al₀.₈Si₀.₂O₁.₆ on Si₃Ge", "family": "amorphous insulators on silicon, germanium and other cubic channels", "design": {"channel": "Si3Ge", "host": "Al", "guest": "Si", "share": 0.2, "nitrogen": 0}, "what": "one periodic stack of amorphous Al₀.₈Si₀.₂O₁.₆ and Si₃Ge(001), with two interfaces", "formula": "Al44Ge24O104Si75", "method": "A stack is periodic, with two abrupt interfaces on Si₃Ge(001), and has no native oxide, interlayer, hydrogen or fixed charge. The insulator has just enough extra anions to take the electrons of the faces' cut bonds. The channel is an unstrained, ordered cell of eight atoms, and not a random alloy. The insulator was melted and quenched between the faces by the learned potential PET-MAD, with every mass set to 25 u, under restraints that keep the channel whole, its back bonds free of anions, the anions apart and the film unpolarised. Then r²SCAN relaxed it for up to about eight steps at one k-point, with the channel's inner planes held, and lined up the two sides by the potentials at their atoms. The insulator's edges are medians over 6 cells of the glass alone, which PET-MAD quenched and r²SCAN relaxed. They are from PBE0 with 1/ε∞ of exact exchange, in one snapshot of PET-MAD's zero-point and 300 K vibrations. The channel's edges are HSE06's at r²SCAN's lattice, with the valence edge raised as spin–orbit coupling raises r²SCAN's. The code is our DFT code, but for the channel's lattice and spin–orbit shift and the glass's ε∞, which are VASP's.", "check_against_measurements": {"summary": "This method failed its check, against internal photoemission from one group on 12 channels and photoemission from seven groups on silicon. Between channels, a change in the insulator's conduction edge over the channel's valence edge was 0.68 eV off (root mean square), where 0.5 was allowed and predicting no change gives 0.70. A change of insulator was 0.69 eV off for electrons, against 0.64, and 0.87 for holes, against 0.92. Without silica, both were about twice as far off as predicting no change. Against internal photoemission, the conduction edges of insulators other than silica lay 0.5 eV too low on silicon, on average, and 0.5 eV too high on germanium. Barriers for holes were 0.7 eV too high on average, and Al₂O₃'s and HfO₂'s on silicon 0.9 to 2.3 eV too high. Nine of the alloy channels weren't compared, SiGe among them. The channel's gap, which the barrier for electrons subtracts, is unchecked, as are the density, the permittivity and the bonds.", "properties": {}}, "caveats": ["The potential feels no long-range field, and it sets where the ions near the interface end up, and so the interface's dipole. Melting eight pairs again in r²SCAN moved their mean barriers by up to 0.7 eV, and the standard errors leave that out.", "A stack has a gap if r²SCAN gives it over 0.3 eV at its one k-point. The others are averaged in, and the mean is unsound if they are the majority.", "By our own rule, a cell is partly crystallised if its cations' strongest Bragg peak is over half a perfect crystal's. Glassy ones have 0.15 to 0.4 of it, and some lie between.", "The hybrid's gaps of these glasses can miss those of real films by about 2 eV either way. Silica's is 9.9 eV against a measured 8.9 (Afanas'ev and Stesmans, 2000)."], "against_photoemission": "This very pair wasn't compared. In the check's Al₂O₃ on Si, the insulator's conduction edge over the channel's valence edge is 1.37 eV below the median of 4 series of measurements (whose values span 0.6 eV), and the barrier for holes is 1.87 eV above the median of 6 series of measurements (whose values span 1.0 eV). This design may miss by another amount.", "this_stack": {"electron_barrier_ev": null, "hole_barrier_ev": null, "r2scan_gap_at_one_k_point_ev": 0.93}, "mean_of_all_stacks": {"electron_barrier_ev": null, "hole_barrier_ev": null, "percent_with_a_gap": 100.0}, "partly_crystallised": false, "strongest_bragg_peak_of_the_cations": 0.211, "mean_atom_of_the_channel_faces": {"bonds_to_insulator_anions": 2.062, "bonds_to_insulator_cations": 0.0, "bonds_along_the_face": 0.0, "share_with_under_four_bonds": 0.0}, "largest_force_left_ev_angstrom": 0.101, "quench_ps": 13.8, "structure_from_learned_potential": {"lattice_angstrom": [[10.99, 0.0, 0.0], [0.0, 10.99, 0.0], [0.0, 0.0, 32.5]], "sites_fractional": [["Si", 0.0164, 0.0314, 0.4253], ["Si", 0.2164, 0.2405, 0.4261], ["Si", 0.9954, 0.5057, 0.411], ["Si", 0.2022, 0.6978, 0.4284], ["Si", 0.4964, 0.0126, 0.4344], ["Si", 0.8108, 0.2961, 0.4268], ["Si", 0.5235, 0.5225, 0.4247], ["Si", 0.7263, 0.7281, 0.4184], ["Ge", 0.1238, 0.3698, 0.3766], ["Si", 0.3712, 0.129, 0.388], ["Ge", 0.1184, 0.8678, 0.3875], ["Si", 0.3692, 0.6237, 0.3852], ["Ge", 0.632, 0.3697, 0.3866], ["Si", 0.8814, 0.1371, 0.3815], ["Ge", 0.6099, 0.8814, 0.3851], ["Si", 0.8669, 0.6319, 0.3744], ["Si", 0.9992, 0.2476, 0.3355], ["Ge", 0.2505, 0.9983, 0.3424], ["Si", 0.0002, 0.7552, 0.3378], ["Ge", 0.2552, 0.5008, 0.338], ["Si", 0.4991, 0.2473, 0.3424], ["Ge", 0.7483, 0.0023, 0.3413], ["Si", 0.493, 0.7506, 0.3405], ["Ge", 0.7445, 0.495, 0.337], ["Si", 0.1236, 0.1264, 0.2959], ["Si", 0.3764, 0.3736, 0.2959], ["Si", 0.1236, 0.6264, 0.2959], ["Si", 0.3764, 0.8736, 0.2959], ["Si", 0.6236, 0.1264, 0.2959], ["Si", 0.8764, 0.3736, 0.2959], ["Si", 0.6236, 0.6264, 0.2959], ["Si", 0.8764, 0.8736, 0.2959], ["Si", 0.9986, 0.0014, 0.2545], ["Si", 0.2514, 0.2486, 0.2545], ["Si", 0.9986, 0.5014, 0.2545], ["Si", 0.2514, 0.7486, 0.2545], ["Si", 0.4986, 0.0014, 0.2545], ["Si", 0.7514, 0.2486, 0.2545], ["Si", 0.4986, 0.5014, 0.2545], ["Si", 0.7514, 0.7486, 0.2545], ["Ge", 0.1236, 0.3736, 0.2123], ["Si", 0.3764, 0.1264, 0.2123], ["Ge", 0.1236, 0.8736, 0.2123], ["Si", 0.3764, 0.6264, 0.2123], ["Ge", 0.6236, 0.3736, 0.2123], ["Si", 0.8764, 0.1264, 0.2123], ["Ge", 0.6236, 0.8736, 0.2123], ["Si", 0.8764, 0.6264, 0.2123], ["Si", 0.9986, 0.2486, 0.1691], ["Ge", 0.2514, 0.0014, 0.1691], ["Si", 0.9986, 0.7486, 0.1691], ["Ge", 0.2514, 0.5014, 0.1691], ["Si", 0.4986, 0.2486, 0.1691], ["Ge", 0.7514, 0.0014, 0.1691], ["Si", 0.4986, 0.7486, 0.1691], ["Ge", 0.7514, 0.5014, 0.1691], ["Si", 0.1236, 0.1264, 0.1268], ["Si", 0.3764, 0.3736, 0.1268], ["Si", 0.1236, 0.6264, 0.1268], ["Si", 0.3764, 0.8736, 0.1268], ["Si", 0.6236, 0.1264, 0.1268], ["Si", 0.8764, 0.3736, 0.1268], ["Si", 0.6236, 0.6264, 0.1268], ["Si", 0.8764, 0.8736, 0.1268], ["Si", 0.9966, 0.0007, 0.0848], ["Si", 0.2612, 0.2442, 0.0849], ["Si", 0.9986, 0.4995, 0.0864], ["Si", 0.2522, 0.7485, 0.0863], ["Si", 0.5037, 0.9993, 0.0847], ["Si", 0.7504, 0.2528, 0.0838], ["Si", 0.5023, 0.4975, 0.0855], ["Si", 0.7537, 0.7518, 0.0856], ["Ge", 0.1255, 0.3683, 0.0468], ["Si", 0.3959, 0.1289, 0.0399], ["Ge", 0.1162, 0.8619, 0.044], ["Si", 0.3888, 0.6375, 0.0453], ["Ge", 0.6032, 0.3547, 0.041], ["Si", 0.8838, 0.1332, 0.0417], ["Ge", 0.6301, 0.8754, 0.042], ["Si", 0.8745, 0.6235, 0.0446], ["Si", 0.0374, 0.2269, 0.0009], ["Ge", 0.2445, 0.0002, 0.0073], ["Si", 0.022, 0.7122, 0.001], ["Ge", 0.2473, 0.5132, 0.0098], ["Si", 0.5135, 0.18, 0.9772], ["Ge", 0.7521, 0.0134, 0.9988], ["Si", 0.5248, 0.7371, 0.9986], ["Ge", 0.7205, 0.5122, 0.0066], ["Al", 0.7059, 0.1228, 0.4899], ["O", 0.0744, 0.1838, 0.7789], ["Al", 0.3296, 0.3707, 0.7229], ["O", 0.0174, 0.8821, 0.8941], ["O", 0.3833, 0.4387, 0.8882], ["Al", 0.8812, 0.835, 0.922], ["O", 0.6174, 0.3838, 0.5295], ["O", 0.3141, 0.2044, 0.7168], ["O", 0.4089, 0.1084, 0.63], ["Al", 0.9592, 0.6476, 0.6485], ["Si", 0.3874, 0.0033, 0.5972], ["Al", 0.1179, 0.9042, 0.792], ["Al", 0.2804, 0.0924, 0.9244], ["O", 0.9916, 0.7394, 0.9519], ["Al", 0.6157, 0.3215, 0.727], ["O", 0.3892, 0.6957, 0.6605], ["O", 0.1363, 0.9311, 0.516], ["O", 0.5521, 0.1975, 0.6858], ["O", 0.3914, 0.774, 0.7543], ["O", 0.093, 0.7008, 0.5482], ["Al", 0.6552, 0.0194, 0.5619], ["O", 0.2503, 0.6603, 0.9015], ["O", 0.164, 0.4447, 0.5359], ["O", 0.295, 0.4593, 0.9616], ["O", 0.9896, 0.0614, 0.5506], ["O", 0.0926, 0.5954, 0.4355], ["Al", 0.1491, 0.5626, 0.5695], ["O", 0.4897, 0.5682, 0.5461], ["O", 0.2623, 0.0128, 0.772], ["Al", 0.2064, 0.7865, 0.5215], ["Al", 0.7022, 0.7959, 0.6233], ["Si", 0.4875, 0.4462, 0.5182], ["O", 0.3522, 0.7872, 0.5477], ["Si", 0.2996, 0.7017, 0.7847], ["O", 0.0324, 0.2914, 0.8656], ["O", 0.9033, 0.412, 0.4362], ["Al", 0.4098, 0.1191, 0.6828], ["O", 0.8861, 0.5043, 0.6589], ["O", 0.3459, 0.0135, 0.8823], ["Si", 0.059, 0.0065, 0.8754], ["Al", 0.2683, 0.589, 0.6587], ["O", 0.7187, 0.976, 0.5133], ["Al", 0.927, 0.1831, 0.6591], ["O", 0.2453, 0.732, 0.474], ["O", 0.4457, 0.0863, 0.945], ["O", 0.8265, 0.9366, 0.9589], ["O", 0.3819, 0.355, 0.5315], ["O", 0.143, 0.1244, 0.9924], ["Al", 0.7274, 0.4064, 0.8334], ["O", 0.4748, 0.3689, 0.7503], ["Al", 0.1141, 0.6383, 0.9262], ["Al", 0.7906, 0.5781, 0.7635], ["Al", 0.6209, 0.6548, 0.551], ["O", 0.1983, 0.6232, 0.7559], ["Al", 0.8347, 0.411, 0.698], ["O", 0.7442, 0.4379, 0.7415], ["O", 0.9284, 0.2839, 0.7053], ["O", 0.8689, 0.3469, 0.8153], ["O", 0.3138, 0.4563, 0.6807], ["Si", 0.2415, 0.3323, 0.5173], ["O", 0.4808, 0.3085, 0.9531], ["O", 0.0032, 0.5384, 0.9055], ["O", 0.6155, 0.6267, 0.9863], ["O", 0.9486, 0.9941, 0.4692], ["O", 0.6277, 0.8185, 0.677], ["O", 0.0691, 0.5081, 0.8239], ["Al", 0.6519, 0.7571, 0.8864], ["Al", 0.7135, 0.0579, 0.7645], ["Al", 0.9235, 0.4154, 0.6109], ["O", 0.5914, 0.33, 0.8326], ["Al", 0.9534, 0.2117, 0.8198], ["Si", 0.684, 0.3082, 0.5653], ["O", 0.2736, 0.9538, 0.9545], ["O", 0.2612, 0.2575, 0.9216], ["O", 0.1505, 0.0088, 0.8361], ["O", 0.002, 0.5556, 0.5959], ["O", 0.2171, 0.7919, 0.8111], ["Al", 0.4999, 0.2674, 0.796], ["O", 0.8004, 0.3828, 0.5799], ["O", 0.8096, 0.4645, 0.8757], ["O", 0.7987, 0.9395, 0.7265], ["O", 0.0756, 0.8503, 0.7407], ["Al", 0.4053, 0.713, 0.5987], ["O", 0.6532, 0.134, 0.9787], ["O", 0.5589, 0.8951, 0.8902], ["Al", 0.4363, 0.9291, 0.9258], ["O", 0.6925, 0.5503, 0.8078], ["O", 0.4312, 0.9345, 0.4711], ["O", 0.7263, 0.7101, 0.7429], ["O", 0.8569, 0.7324, 0.6143], ["O", 0.6933, 0.1707, 0.5451], ["Si", 0.8506, 0.9506, 0.8363], ["Al", 0.7549, 0.8144, 0.5075], ["Al", 0.463, 0.8739, 0.5186], ["O", 0.5353, 0.6351, 0.8792], ["O", 0.0132, 0.2891, 0.9565], ["O", 0.9628, 0.5712, 0.7488], ["O", 0.3542, 0.1968, 0.8077], ["O", 0.7988, 0.2335, 0.4713], ["O", 0.9513, 0.8941, 0.8063], ["Al", 0.9696, 0.4427, 0.8578], ["Al", 0.1501, 0.0702, 0.5514], ["O", 0.6277, 0.6252, 0.4345], ["Al", 0.1091, 0.4943, 0.7745], ["Al", 0.3189, 0.0389, 0.8291], ["O", 0.7768, 0.6983, 0.9157], ["Si", 0.6553, 0.2337, 0.6507], ["O", 0.9084, 0.8398, 0.5309], ["Al", 0.5602, 0.6321, 0.8242], ["O", 0.595, 0.9295, 0.7497], ["Al", 0.4565, 0.8349, 0.6718], ["O", 0.9868, 0.0637, 0.6954], ["O", 0.8568, 0.1321, 0.7742], ["O", 0.9305, 0.0744, 0.8544], ["Al", 0.0952, 0.2568, 0.9131], ["Al", 0.9237, 0.7014, 0.5624], ["O", 0.5831, 0.7027, 0.6017], ["Al", 0.2367, 0.1899, 0.7672], ["O", 0.3914, 0.6206, 0.8171], ["O", 0.2719, 0.6048, 0.6026], ["O", 0.5942, 0.784, 0.5197], ["O", 0.6161, 0.1899, 0.7626], ["O", 0.2083, 0.3701, 0.7593], ["O", 0.4738, 0.8077, 0.9591], ["O", 0.1152, 0.6333, 0.6733], ["O", 0.9377, 0.7607, 0.6891], ["O", 0.7776, 0.6636, 0.5398], ["O", 0.4776, 0.476, 0.4698], ["Al", 0.5837, 0.9233, 0.8367], ["O", 0.794, 0.7819, 0.4579], ["O", 0.7181, 0.0011, 0.817], ["Al", 0.0619, 0.6903, 0.7234], ["O", 0.1167, 0.0971, 0.9089], ["O", 0.6933, 0.3551, 0.6775], ["O", 0.5865, 0.1105, 0.4558], ["O", 0.1221, 0.1299, 0.4389], ["O", 0.808, 0.4742, 0.964], ["O", 0.7943, 0.8778, 0.8747], ["O", 0.7031, 0.9373, 0.6024], ["O", 0.4117, 0.965, 0.7016], ["O", 0.2409, 0.323, 0.467], ["O", 0.4878, 0.0004, 0.5572], ["Al", 0.8414, 0.5498, 0.9198], ["Al", 0.3737, 0.5935, 0.878], ["Al", 0.9519, 0.9079, 0.7104], ["O", 0.7738, 0.1486, 0.6501], ["Si", 0.9861, 0.958, 0.5157], ["Si", 0.3634, 0.3688, 0.9304], ["O", 0.9922, 0.2816, 0.6253], ["O", 0.2024, 0.2048, 0.5355], ["O", 0.2482, 0.9988, 0.5846], ["O", 0.1335, 0.6162, 0.9842], ["Al", 0.4166, 0.9329, 0.7571], ["O", 0.457, 0.9728, 0.8101], ["Al", 0.9677, 0.1671, 0.7387], ["O", 0.6035, 0.2735, 0.6066], ["O", 0.6288, 0.7737, 0.8277], ["O", 0.4232, 0.8743, 0.62], ["Si", 0.6871, 0.8379, 0.7242]]}, "structure_after_r2scan": {"lattice_angstrom": [[10.99, 0.0, 0.0], [0.0, 10.99, 0.0], [0.0, 0.0, 32.5]], "sites_fractional": [["Si", 0.0145, 0.0305, 0.4231], ["Si", 0.2136, 0.2381, 0.4235], ["Si", 0.9929, 0.5048, 0.4099], ["Si", 0.2004, 0.6968, 0.4267], ["Si", 0.4927, 0.012, 0.432], ["Si", 0.8084, 0.295, 0.4251], ["Si", 0.5227, 0.5215, 0.4217], ["Si", 0.7242, 0.7265, 0.4169], ["Ge", 0.1211, 0.3701, 0.3756], ["Si", 0.37, 0.13, 0.387], ["Ge", 0.1164, 0.8666, 0.3871], ["Si", 0.3669, 0.6229, 0.3845], ["Ge", 0.6317, 0.3695, 0.3856], ["Si", 0.8797, 0.1369, 0.3806], ["Ge", 0.6086, 0.8807, 0.3845], ["Si", 0.8658, 0.632, 0.3739], ["Si", 0.9981, 0.2467, 0.3347], ["Ge", 0.2495, 0.998, 0.3417], ["Si", 0.9992, 0.7541, 0.3372], ["Ge", 0.2542, 0.5004, 0.3371], ["Si", 0.4994, 0.2472, 0.3414], ["Ge", 0.7475, 0.0019, 0.3405], ["Si", 0.4919, 0.7497, 0.3398], ["Ge", 0.7449, 0.4948, 0.3363], ["Si", 0.1236, 0.1264, 0.2959], ["Si", 0.3764, 0.3736, 0.2959], ["Si", 0.1236, 0.6264, 0.2959], ["Si", 0.3764, 0.8736, 0.2959], ["Si", 0.6236, 0.1264, 0.2959], ["Si", 0.8764, 0.3736, 0.2959], ["Si", 0.6236, 0.6264, 0.2959], ["Si", 0.8764, 0.8736, 0.2959], ["Si", 0.9986, 0.0014, 0.2545], ["Si", 0.2514, 0.2486, 0.2545], ["Si", 0.9986, 0.5014, 0.2545], ["Si", 0.2514, 0.7486, 0.2545], ["Si", 0.4986, 0.0014, 0.2545], ["Si", 0.7514, 0.2486, 0.2545], ["Si", 0.4986, 0.5014, 0.2545], ["Si", 0.7514, 0.7486, 0.2545], ["Ge", 0.1236, 0.3736, 0.2123], ["Si", 0.3764, 0.1264, 0.2123], ["Ge", 0.1236, 0.8736, 0.2123], ["Si", 0.3764, 0.6264, 0.2123], ["Ge", 0.6236, 0.3736, 0.2123], ["Si", 0.8764, 0.1264, 0.2123], ["Ge", 0.6236, 0.8736, 0.2123], ["Si", 0.8764, 0.6264, 0.2123], ["Si", 0.9986, 0.2486, 0.1691], ["Ge", 0.2514, 0.0014, 0.1691], ["Si", 0.9986, 0.7486, 0.1691], ["Ge", 0.2514, 0.5014, 0.1691], ["Si", 0.4986, 0.2486, 0.1691], ["Ge", 0.7514, 0.0014, 0.1691], ["Si", 0.4986, 0.7486, 0.1691], ["Ge", 0.7514, 0.5014, 0.1691], ["Si", 0.1236, 0.1264, 0.1268], ["Si", 0.3764, 0.3736, 0.1268], ["Si", 0.1236, 0.6264, 0.1268], ["Si", 0.3764, 0.8736, 0.1268], ["Si", 0.6236, 0.1264, 0.1268], ["Si", 0.8764, 0.3736, 0.1268], ["Si", 0.6236, 0.6264, 0.1268], ["Si", 0.8764, 0.8736, 0.1268], ["Si", 0.9954, 0.0005, 0.0846], ["Si", 0.2595, 0.245, 0.0846], ["Si", 0.998, 0.4991, 0.0861], ["Si", 0.2505, 0.7488, 0.0858], ["Si", 0.503, 0.9993, 0.0847], ["Si", 0.7502, 0.2533, 0.0833], ["Si", 0.502, 0.4971, 0.0852], ["Si", 0.7533, 0.7517, 0.0855], ["Ge", 0.1225, 0.3667, 0.0455], ["Si", 0.3915, 0.1259, 0.0398], ["Ge", 0.1103, 0.8596, 0.0431], ["Si", 0.3848, 0.635, 0.0444], ["Ge", 0.5989, 0.3513, 0.0398], ["Si", 0.8826, 0.131, 0.0403], ["Ge", 0.6272, 0.8738, 0.0418], ["Si", 0.8702, 0.6201, 0.044], ["Si", 0.0385, 0.2232, 0.9994], ["Ge", 0.241, 0.9954, 0.0071], ["Si", 0.015, 0.7105, 0.0006], ["Ge", 0.2433, 0.5114, 0.0088], ["Si", 0.5034, 0.1779, 0.978], ["Ge", 0.7455, 0.0134, 0.9984], ["Si", 0.5211, 0.7348, 0.9986], ["Ge", 0.7158, 0.5101, 0.0066], ["Al", 0.7028, 0.1217, 0.4882], ["O", 0.0615, 0.1818, 0.7772], ["Al", 0.3162, 0.37, 0.7214], ["O", 0.0021, 0.8796, 0.8913], ["O", 0.3762, 0.4349, 0.8868], ["Al", 0.8701, 0.8324, 0.9215], ["O", 0.6146, 0.3774, 0.5266], ["O", 0.3008, 0.2036, 0.715], ["O", 0.4017, 0.1089, 0.6284], ["Al", 0.9511, 0.6437, 0.6467], ["Si", 0.3801, 0.0048, 0.5951], ["Al", 0.1018, 0.9003, 0.7916], ["Al", 0.2662, 0.0904, 0.9265], ["O", 0.9827, 0.7374, 0.951], ["Al", 0.6033, 0.3215, 0.7255], ["O", 0.3779, 0.6979, 0.6593], ["O", 0.1285, 0.9299, 0.5144], ["O", 0.5385, 0.2024, 0.6838], ["O", 0.3754, 0.7734, 0.7522], ["O", 0.083, 0.6991, 0.5468], ["Al", 0.6487, 0.0158, 0.5599], ["O", 0.2364, 0.6562, 0.8994], ["O", 0.1645, 0.4471, 0.5333], ["O", 0.2843, 0.4592, 0.959], ["O", 0.9818, 0.0626, 0.548], ["O", 0.0911, 0.5942, 0.4343], ["Al", 0.142, 0.5609, 0.5678], ["O", 0.4861, 0.5631, 0.541], ["O", 0.2488, 0.0118, 0.7704], ["Al", 0.1977, 0.7848, 0.5198], ["Al", 0.6922, 0.7913, 0.6216], ["Si", 0.4852, 0.4395, 0.5143], ["O", 0.3435, 0.7878, 0.5466], ["Si", 0.2869, 0.6997, 0.7835], ["O", 0.0209, 0.2893, 0.864], ["O", 0.9006, 0.4111, 0.435], ["Al", 0.3985, 0.1201, 0.6813], ["O", 0.8789, 0.5, 0.6574], ["O", 0.3307, 0.016, 0.882], ["Si", 0.0461, 0.0051, 0.8744], ["Al", 0.2588, 0.5898, 0.6573], ["O", 0.7141, 0.9746, 0.5116], ["Al", 0.9134, 0.1797, 0.658], ["O", 0.2414, 0.7311, 0.473], ["O", 0.4329, 0.0849, 0.9453], ["O", 0.815, 0.9354, 0.9573], ["O", 0.3797, 0.3488, 0.5283], ["O", 0.1503, 0.1267, 0.9873], ["Al", 0.7159, 0.4043, 0.8325], ["O", 0.4615, 0.3677, 0.7485], ["Al", 0.1039, 0.6334, 0.9264], ["Al", 0.7773, 0.5762, 0.7626], ["Al", 0.6107, 0.6548, 0.5482], ["O", 0.1844, 0.621, 0.7548], ["Al", 0.8242, 0.4113, 0.6972], ["O", 0.7303, 0.4377, 0.74], ["O", 0.913, 0.2805, 0.704], ["O", 0.8549, 0.3428, 0.8137], ["O", 0.3024, 0.4568, 0.6793], ["Si", 0.238, 0.3317, 0.5146], ["O", 0.4696, 0.3052, 0.9525], ["O", 0.9928, 0.5347, 0.9047], ["O", 0.6123, 0.6257, 0.9852], ["O", 0.9432, 0.9933, 0.4669], ["O", 0.6156, 0.8163, 0.6755], ["O", 0.052, 0.5071, 0.8219], ["Al", 0.6381, 0.7577, 0.8869], ["Al", 0.6993, 0.0563, 0.7639], ["Al", 0.9179, 0.4107, 0.6097], ["O", 0.5794, 0.3298, 0.8303], ["Al", 0.9413, 0.21, 0.819], ["Si", 0.6783, 0.3051, 0.5635], ["O", 0.2662, 0.9451, 0.9537], ["O", 0.251, 0.2561, 0.919], ["O", 0.1367, 0.0067, 0.8346], ["O", 0.9983, 0.5492, 0.5953], ["O", 0.2039, 0.7899, 0.8097], ["Al", 0.4861, 0.267, 0.7945], ["O", 0.7945, 0.379, 0.5788], ["O", 0.7993, 0.4636, 0.8741], ["O", 0.7857, 0.9362, 0.725], ["O", 0.0609, 0.8472, 0.74], ["Al", 0.3938, 0.717, 0.598], ["O", 0.6427, 0.1286, 0.9768], ["O", 0.5427, 0.8941, 0.889], ["Al", 0.4245, 0.9285, 0.9268], ["O", 0.6807, 0.5493, 0.8068], ["O", 0.424, 0.9353, 0.4688], ["O", 0.7135, 0.707, 0.741], ["O", 0.8483, 0.7278, 0.6124], ["O", 0.6888, 0.167, 0.5443], ["Si", 0.836, 0.9485, 0.8358], ["Al", 0.7474, 0.8136, 0.5054], ["Al", 0.4532, 0.8731, 0.516], ["O", 0.5224, 0.6347, 0.8782], ["O", 0.0063, 0.2865, 0.9555], ["O", 0.9492, 0.5671, 0.7463], ["O", 0.3413, 0.1958, 0.8057], ["O", 0.7947, 0.2332, 0.47], ["O", 0.9354, 0.8917, 0.805], ["Al", 0.9583, 0.4413, 0.8574], ["Al", 0.142, 0.0713, 0.5487], ["O", 0.6253, 0.6241, 0.4335], ["Al", 0.095, 0.4917, 0.773], ["Al", 0.3057, 0.0387, 0.8291], ["O", 0.7671, 0.6959, 0.9137], ["Si", 0.6429, 0.2362, 0.6489], ["O", 0.901, 0.8404, 0.5294], ["Al", 0.5483, 0.6312, 0.8235], ["O", 0.5817, 0.927, 0.7484], ["Al", 0.4453, 0.8365, 0.6708], ["O", 0.9722, 0.0601, 0.694], ["O", 0.8428, 0.129, 0.7726], ["O", 0.9173, 0.0728, 0.8529], ["Al", 0.0859, 0.2554, 0.9117], ["Al", 0.914, 0.7028, 0.5601], ["O", 0.5704, 0.7019, 0.5992], ["Al", 0.2239, 0.1865, 0.7657], ["O", 0.3802, 0.6193, 0.815], ["O", 0.2636, 0.6065, 0.6012], ["O", 0.5859, 0.7854, 0.5177], ["O", 0.6022, 0.1884, 0.7607], ["O", 0.1942, 0.3688, 0.7575], ["O", 0.4726, 0.8054, 0.9582], ["O", 0.106, 0.6343, 0.6718], ["O", 0.9269, 0.7579, 0.6872], ["O", 0.7684, 0.6643, 0.5382], ["O", 0.4764, 0.4663, 0.4659], ["Al", 0.5691, 0.9215, 0.836], ["O", 0.7921, 0.7785, 0.4569], ["O", 0.7037, 0.9991, 0.816], ["Al", 0.0497, 0.6886, 0.722], ["O", 0.1036, 0.095, 0.9076], ["O", 0.6831, 0.3561, 0.6758], ["O", 0.5841, 0.1077, 0.4543], ["O", 0.1209, 0.1271, 0.4376], ["O", 0.7942, 0.4681, 0.962], ["O", 0.7789, 0.8779, 0.8743], ["O", 0.6938, 0.9323, 0.6006], ["O", 0.4003, 0.9664, 0.7004], ["O", 0.2365, 0.3215, 0.4647], ["O", 0.4806, 0.999, 0.5556], ["Al", 0.83, 0.5469, 0.9192], ["Al", 0.3632, 0.59, 0.8786], ["Al", 0.9386, 0.9045, 0.7091], ["O", 0.7595, 0.1484, 0.6485], ["Si", 0.9783, 0.958, 0.5134], ["Si", 0.3538, 0.3652, 0.9293], ["O", 0.9831, 0.2754, 0.6244], ["O", 0.1926, 0.2073, 0.5337], ["O", 0.241, 0.0024, 0.5822], ["O", 0.1263, 0.6144, 0.9834], ["Al", 0.4002, 0.932, 0.7562], ["O", 0.4419, 0.9699, 0.8089], ["Al", 0.9536, 0.1642, 0.7375], ["O", 0.5934, 0.2758, 0.6044], ["O", 0.6157, 0.7729, 0.8268], ["O", 0.4124, 0.8763, 0.6189], ["Si", 0.6739, 0.8357, 0.7231]]}, "definitions": "The barrier for holes is the channel's valence edge less the insulator's, and that for electrons is the insulator's conduction edge less the channel's. By our own rule, the glass's valence edge passes over one filled level for every 20 anions, which in oxides usually puts it 0.2 to 0.7 eV under the highest, and with nitrogen can put it further. Its conduction edge passes over up to as many empty levels that are spread over fewer than ten atoms.", "notes_on_the_results": {"why_null": "On silicon, melts by this potential put the conduction edges of Al₂O₃, AlN and ZrO₂ 0.9 to 1.7 eV below those from internal photoemission. Si₃Ge wasn't compared, but its faces are mostly silicon, so its barriers are left null too where the cations are mostly Al or mostly Zr."}, "run_times": ["r²SCAN and HSE06 on the channel's crystal in our DFT code (8 atoms): 120 s on 16 vCPUs (Intel Xeon).", "melt, quench and vibrations of the glass with PET-MAD, 6 runs (117 atoms): 1,820 to 1,961 s each on 4 vCPUs (AMD EPYC).", "r²SCAN relaxation of the glass in our DFT code, 6 runs (117 atoms): 81 to 266 s each on 16 vCPUs (AMD EPYC).", "levels of the glass in our DFT code, once with HSE06 and twice with dielectric-dependent PBE0, 6 runs (117 atoms): 115 to 319 s each on 16 vCPUs (AMD EPYC).", "melt and quench of the insulator on the channel with PET-MAD, 10 runs (247 atoms): 1,087 to 2,044 s each on 16 vCPUs (AMD EPYC, Intel Xeon).", "r²SCAN relaxation of the stack in our DFT code, 10 runs (247 atoms): 104 to 274 s each on 16 vCPUs (AMD EPYC, Intel Xeon)."]}